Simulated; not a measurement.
{"formula": "Ni6PdPt3", "space_group": "P2_1/m", "property": "magnetic ground state among collinear orders", "method": {"name": "r²SCAN", "program": "dft", "known_error": "On metals of V to Ni other than oxides and halides in our tests, it told rightly whether a magnet has a net moment or is an antiferromagnet in 82 of 96, made strong magnets' net moments 14% too large on average, and gave moments to 13 of 22 that have no magnetic order. Its competing phases and elements may have used any of our builds. Put on one zero, their energies agreed within 0.13 meV per atom in nine of ten, but about one magnetic run in fifty ended in another state."}, "notes": ["The moments are spins alone, and a site's is that within a sphere whose radius is about 0.4 of its atom's shortest bond.", "A label such as Ni1 counts that element's sites, in the structure's order.", "The values with spin–orbit coupling rest on a further run, with no atom moved and the spins started along c. All the others leave it out.", "Moments that are too large can reverse the polarisation's sign, as they do in iron.", "In our tests r²SCAN made most magnetic metals' net moments too large, a few by over half. A weak moment can be several times too large, and even a large one may not be real."], "caution": "Some of these results are doubtful; see the notes after them.", "values": {"magnetic_order": "ferromagnetic", "kind_of_order_is_decided_in_this_method": true, "net_moment_μB_per_formula_unit": 6.71, "magnetisation_T": 0.62, "site_moments_μB": {"Ni1": 0.9, "Ni2": 0.96, "Ni3": 1.01, "Ni4": 0.97, "Ni5": 0.93, "Ni6": 0.97, "Pd": 0.29, "Pt1": 0.37, "Pt2": 0.38, "Pt3": 0.39}, "spin_polarisation_at_fermi_level_percent": -66, "with_spin_orbit": {"sizes_of_spin_moments_μB": {"Ni": {"from": 0.88, "to": 0.99}, "Pd": 0.29, "Pt": 0.37}, "net_spin_moment_μB_per_formula_unit": 6.55}, "without_it_on_the_same_k_points": {"sizes_of_spin_moments_μB": {"Ni": {"from": 0.9, "to": 1.01}, "Pd": 0.29, "Pt": 0.38}, "net_spin_moment_μB_per_formula_unit": 6.69}, "list_of_orders": [{"order": "parallel spins", "energy_meV_per_magnetic_atom": 0}, {"order": "spins opposed in none of the Ni5–Pt2 pairs at 2.54 Å, none of the Ni2–Ni3 pairs at 2.57 Å, all of the Ni1–Ni3 pairs at 2.68 Å and none of the Ni5–Ni5 pairs at 2.68 Å (0.3 μB on only 2/3 of the Pt)", "energy_meV_per_magnetic_atom": 26}, {"order": "spins opposed in none of the Ni3–Pt3 pairs at 2.51 Å, none of the Ni2–Ni3 pairs at 2.57 Å, none of the Ni1–Ni3 pairs at 2.68 Å and all of the Ni5–Ni5 pairs at 2.68 Å (0.3 μB on only 2/3 of the Pt)", "energy_meV_per_magnetic_atom": 29}, {"order": "spins opposed in all of the Ni3–Pt3 pairs at 2.51 Å, none of the Ni5–Pt2 pairs at 2.54 Å, all of the Ni2–Ni3 pairs at 2.57 Å, none of the Ni1–Ni3 pairs at 2.68 Å and none of the Ni5–Ni5 pairs at 2.68 Å", "energy_meV_per_magnetic_atom": 36}]}, "structure": {"cell": {"a": 6.973, "b": 4.253, "c": 9.147, "beta": 110.54}, "sites": [["Ni", "2e", 0.0032, 0.25, 0.174], ["Ni", "2e", 0.0102, 0.25, 0.6722], ["Ni", "2e", 0.1985, 0.25, 0.9687], ["Ni", "2e", 0.3983, 0.25, 0.7656], ["Ni", "2e", 0.6126, 0.25, 0.5693], ["Ni", "2e", 0.8105, 0.25, 0.3707], ["Pd", "2e", 0.6102, 0.25, 0.0716], ["Pt", "2e", 0.1979, 0.25, 0.4731], ["Pt", "2e", 0.4162, 0.25, 0.2766], ["Pt", "2e", 0.8141, 0.25, 0.8685]], "relaxed_in": "r²SCAN", "starting_structure": "a calculated one from the Alexandria database"}, "ground_state": {"method": "r²SCAN", "program": "dft", "energy_above_hull_meV_per_atom": 49}, "notes_on_the_results": {"notes": ["By their coarse meshes of k-points, the list's energies can be several meV off.", "The polarisation is averaged over about 0.1 eV, and is negative since it favours the minority spin.", "This is the lowest state found from 45 collinear starts. The list's distances and energies, per Ni, are from rougher runs with fewer k-points, on the structure relaxed from parallel spins. With the two compared states relaxed and with the full k-points, the best other state lies 26 meV per Ni higher. The list leaves out further states, from +37 up."]}}